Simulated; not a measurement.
{"formula": "BaEu2CoO5", "space_group": "Immm", "property": "relaxed structure and formation energy", "method": {"name": "r²SCAN+U (U = 2.3 eV on Co)", "program": "dft", "known_error": "On oxides and halides with a U in our tests, it missed measured formation enthalpies by 0.03 eV per atom and volumes by 1% on average. Its competing phases and elements may have used one too. Put on one zero, their energies agreed within 0.13 meV per atom in nine of ten, but about one magnetic run in fifty ended in another state."}, "notes": ["A learned potential took the relaxation's first steps, and DFT finished it. No distortion of lower symmetry was looked for, except any that an order of spins or orbitals brings, so the crystal may be unstable against one.", "The hull is built from a list of measured and predicted phases of these elements, in the same method. Most of those were relaxed by a learned potential and then loosely by DFT, which in a few left the potential's cell as it was.", "The energies of the metals with a U, and of O₂, F₂ and Cl₂, each have a shift that is fitted to measured formation enthalpies.", "A label such as O1 counts that element's sites, in the structure's order.", "The formation energy is relative to bcc Ba, distorted bcc Eu (antiferromagnetic in r²SCAN), Co's fitted energy and O₂'s fitted energy.", "Our list of phases has no other structure of this formula, so none was compared.", "r²SCAN can make the volume of a compound of divalent Eu 5% too small. It also binds trivalent Eu too weakly, by about 0.6 eV for each Eu atom beyond its usual error, in our test against measurement.", "r²SCAN+U can choose the wrong magnetic order, or give one to a crystal that really has none."], "caution": "Some of these results are doubtful; see the notes after them.", "values": {"formation_energy_eV_per_atom": -2.742, "energy_above_hull_meV_per_atom": 0, "band_gap_eV": 0.0, "states_at_fermi_level_per_eV_per_atom": 0.44, "unenhanced_sommerfeld_coefficient_mJ_per_K2_per_mol_of_atoms": 1.05, "density_g_per_cm3": 7.46, "volume_Å3_per_atom": 14.34, "magnetic_order": "ferromagnetic", "kind_of_order_is_decided_in_this_method": false, "net_moment_μB_per_formula_unit": 15.0, "dimensions_of_bonding": 3, "is_polar": false, "nearest_neighbours_Å": {"Co–O": 1.89, "Eu–O": 2.33, "Ba–O": 2.94}, "neighbours": {"Ba": "10 O at 2.94 Å", "Eu": "7 O (2 at 2.33, 1 at 2.38 and 4 at 2.47 Å)", "Co": "6 O (2 at 1.89 and 4 at 2.18 Å, the nearest two 180° apart) [CoO₆ octahedron, uneven bonds, angles 81 to 99°]", "O1": "2 Co at 1.89 Å (180° apart), 2 Eu at 2.38 Å and 2 Ba at 2.94 Å", "O2": "1 Co at 2.18 Å, 3 Eu (1 at 2.33 and 2 at 2.47 Å) and 2 Ba at 2.94 Å"}, "shortest_distances_of_other_pairs_Å": {"Eu–Co": 3.04, "Ba–Co": 3.5, "Eu–Eu": 3.65, "Ba–Ba": 3.78, "Co–Co": 3.78, "Ba–Eu": 3.79}, "lowest_mixture_of_other_formulas": [{"formula": "Eu2O3", "space_group": "Ia-3", "share_of_atoms": 0.556, "formation_energy_eV_per_atom": -3.226}, {"formula": "BaCoO2", "space_group": "P3_121", "share_of_atoms": 0.444, "formation_energy_eV_per_atom": -2.089, "structure_is_from": "the Materials Project"}], "energy_above_that_mixture_meV_per_atom": -21}, "structure": {"cell": {"a": 3.778, "b": 5.888, "c": 11.607}, "sites": [["Ba", "2a", 0, 0, 0], ["Eu", "4j", 0.5, 0, 0.295], ["Co", "2c", 0.5, 0.5, 0], ["O", "2d", 0.5, 0, 0.5], ["O", "8l", 0, 0.2405, 0.3568]], "relaxed_in": "r²SCAN+U (U = 2.3 eV on Co)", "before_relaxation": {"source": "a calculated one from the Materials Project", "space_group": "Immm", "cell": {"a": 3.772, "b": 5.977, "c": 11.774}, "sites": [["Ba", "2a", 0, 0, 0], ["Eu", "4j", 0.5, 0, 0.2935], ["Co", "2c", 0.5, 0.5, 0], ["O", "2d", 0.5, 0, 0.5], ["O", "8l", 0, 0.2404, 0.3593]]}}, "notes_on_the_results": {"notes": ["The states at the Fermi level are averaged over about 0.1 eV. Its bands overlap so little that this average may be what gives it most of them, so they and the Sommerfeld coefficient are only rough.", "Through its 10 O, Ba shares faces with 2 Ba, 4 Eu and 4 Co, edges with 4 Eu, and corners with 2 Ba and 8 Eu. Through its 7 O, Eu shares faces with 2 Ba and 2 Co, edges with 2 Ba and 6 Eu, and corners with 4 Ba, 1 Eu and 2 Co. Through its 6 O, Co shares faces with 4 Ba and 4 Eu, and corners with 4 Eu and 2 Co (Co–O–Co 180°).", "The relaxed crystal is itself among the listed phases, one from the Materials Project, and the Materials Project or the COD lists a sample in its space group.", "Its Eu has a moment of about 6 μB, which marks it as trivalent, or nearly so. The real trivalent ion has no moment in its ground state, since its orbital moment, which is left out here, cancels its spin. r²SCAN+U also puts its one empty majority-spin 4f level at or just above the Fermi level, which closes any real gap or makes it far too narrow.", "The magnetic order is undecided, since the lowest states are too close to rank with confidence.", "Occupations of the d shells' natural orbitals, out of 1 for each spin, with U = 2.3 eV on Co: Co, majority 1.00, 0.99 × 3, 0.88 and minority 0.99, 0.98, 0.19, 0.13, 0.08.", "The electrons with a U may settle in several states, and this is the lowest that a search found in this cell.", "It has no gap, as the valence and conduction bands overlap, by at least 0.11 eV. r²SCAN puts europium's filled 4f states too high, which often closes a gap, and then makes its magnetic order unreliable. In that functional the crystal's electrons nearly fill whole bands, so the real one may well be a semiconductor."]}, "run_times": {"relaxation_and_ground_state": ["r²SCAN+U single point, 2 runs (9 atoms, spin-polarised): 34 s (64 k-points) and 45 s (192 k-points, light settings) on 4 vCPUs (AMD EPYC).", "r²SCAN+U search for the lowest filling of the orbitals, 2 runs (9 atoms, 32 k-points, spin-polarised, light settings): 17 to 55 s each on 4 vCPUs (AMD EPYC).", "r²SCAN+U single point, 10 runs (spin-polarised): from 9 s (9 atoms, 48 k-points, light settings) to 27 s (18 atoms, 96 k-points, light settings) on 4 vCPUs (AMD EPYC), summing to 2.8 min.", "r²SCAN+U single point, 10 runs (spin-polarised): from 13 s (18 atoms, 120 k-points, light settings) to 59 s (18 atoms, 160 k-points) on 16 vCPUs (AMD EPYC), summing to 4.0 min.", "r²SCAN+U relaxation, 2 runs (spin-polarised): 19 s (9 atoms, 320 k-points, 5 steps) and 99 s (18 atoms, 160 k-points, 10 steps) on 16 vCPUs (AMD EPYC).", "r²SCAN+U single point with band energies, 2 runs (9 atoms, 648 k-points, spin-polarised): 14 s (bands at 18 k-points) and 52 s (bands at 249 k-points) on 16 vCPUs (AMD EPYC).", "Together these used 2.2 vCPU-hours."]}}